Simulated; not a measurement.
{"material": "amorphous SiO₂/largely crystalline HfO₂ with an oxide layer of C, at 10.9×10¹⁴ cations/cm²", "family": "thinner and thicker dipole layers between amorphous silica and largely crystalline hafnia", "design": {"dopant": "C", "codopant": null, "share": 50, "cations": 12}, "added_cations_1e14_per_cm2": {"C": 10.88}, "method": "Learned potentials made this structure. NEP89 quenched the two films, and PET-MAD relaxed them, and then, with every mass set to 25 u, melted the middle of the stack at 5000 K, held it at 3200 K for 4.5 ps, cooled it to 1400 K in 9 ps and then to 100 K, and relaxed it. r²SCAN at 500 eV (PAW, Γ point, dipole correction) then relaxed it for up to 12 steps, towards 0.12 eV/Å. Atoms tagged 0 stayed where the potentials put them, and those tagged 2 moved as one body. The undoped stacks' and crystalline oxides' values were calculated beforehand in the DFT code, with the same PAW files. A threshold shift is the vacuum step of a blank, which is the same stack with a layer of HfO₂, less this stack's. In trials with C alone, at eight cations a cell, no chain of bonds joined the silica to the hafnia in 12 of 16 cells. The shift of such a cell is that of two separate faces with the oxide between them, and not of a bonded gate stack. About half of the carbon was free CO₂. The blank's layer has as many cations as this one. What HSE06 adds to the blank is taken from a blank with eight. No cell was tested for whether bonds still join the silica to the hafnia.", "check_against_measurements": "At this dose the method failed its check. With La, Al and Y, mean shifts from the blank were 0.37 V off, where predicting no shift gives 0.29, though the three came out in the measured order. From the stack with no layer, which wasn't the check's zero, they were 0.20 V off. The measured values were interpolated or scaled from other doses, and the other elements and quantities are unchecked at this one. No measured shift was compared for C.", "limits": "There is no silicon channel, gate metal or fixed charge, and the layer was put at the interface by hand. The potentials have no explicit long-range electrostatics. PET-MAD's energies favour large dipoles more than r²SCAN's do, so it probably exaggerates differences between layers. The slab's free faces can set its gap. The melt's height is fixed by an assumed volume for each oxide, which the added thickness mostly repeats.", "note": "This is one small glass. Its step scatters from glass to glass by 0.6 to 1.2 V, depending on the layer, so only the mean of many is a prediction. A state's shares are as the DFT code divides it among the atoms, and another division would give other shares.", "zero_of_the_shifts": "The blank only adds HfO₂ to HfO₂, which should shift nothing, yet its vacuum step lies 0.41 ± 0.05 V from that of the stack with no layer, for an unknown cause. So the zero of these shifts is unsure by about that much, and those from the blank were mostly more negative than the measured ones.", "r2SCAN": {"vacuum_step_hafnia_less_silica_eV": 0.461, "slab_gap_eV": 3.86, "highest_filled_state_shares": {"O": 0.95, "Si": 0.0, "Hf": 0.05, "C": 0.0}, "lowest_empty_state_shares": {"O": 0.74, "Si": 0.25, "Hf": 0.0, "C": 0.01}, "threshold_shift_V": -2.012, "largest_force_left_eV_per_angstrom": 2.762, "dopants": {"C": {"effective_coordination_number": 1.99, "oxygen_bond_angstrom": 1.172, "share_of_its_oxygens_on_Si": 0.0, "share_of_its_oxygens_on_Hf": 0.25}}, "Si_O_Si_bridges": 47, "oxygens_on_one_Si": 2, "O_O_bonds": 1}, "structure_from_the_learned_potentials": {"cell_angstrom": [10.5, 10.5, 32.0], "elements": "O Si Si O O O Si O O O O Si O Si Si O Si Si O O O Si Si O O O O O O O O O Si O O O Si Si O O O Si O O O O Si O Si O Si O O O O Si O O Si Si O O Si Si O O Si O Si O O O Hf O O Hf O O Hf O O O Hf Hf Hf O O Hf O O Hf O O Hf O O O Hf O O O O O O Hf Hf O O O O O O O O O O O Hf Hf O O O O O O Hf Hf O O Hf O O Hf Hf Hf O O O O Hf O Hf Hf Hf C O O O O C O O O C O C O O O O O C C C C O O C O O O O C O C O C O O O", "tags": "110111100111101011111011101101111001010000000011000001100111110010010000122122112221122122111222111111122111211212221221112122122211222221111221111111111111111111111111111111111111", "positions_angstrom": [[1.579, 2.577, 9.523], [1.897, 8.201, 9.252], [0.545, 3.571, 8.729], [0.571, 2.489, 11.995], [10.313, 4.42, 9.908], [8.283, 2.713, 11.759], [4.82, 2.656, 11.39], [4.433, 6.752, 5.142], [5.133, 9.379, 5.638], [8.444, 9.686, 10.482], [4.856, 5.485, 9.381], [9.584, 5.638, 10.684], [9.264, 0.531, 12.587], [8.955, 9.348, 6.778], [5.527, 10.392, 11.946], [5.259, 4.156, 5.198], [0.625, 7.847, 11.758], [8.371, 9.759, 12.111], [2.061, 8.381, 12.276], [5.086, 2.165, 9.833], [8.356, 5.231, 11.678], [8.358, 6.497, 8.032], [2.868, 9.58, 11.5], [5.857, 3.85, 11.826], [3.238, 2.995, 11.53], [4.256, 7.725, 7.579], [8.963, 6.599, 9.531], [0.199, 6.301, 11.671], [6.817, 6.023, 7.956], [5.252, 1.425, 12.346], [8.838, 8.334, 12.79], [6.854, 9.853, 12.661], [5.875, 0.865, 9.214], [9.848, 2.943, 7.754], [9.446, 10.3, 7.992], [4.23, 9.544, 12.363], [4.066, 5.213, 5.576], [1.903, 2.156, 11.082], [5.896, 3.523, 7.608], [5.955, 1.586, 5.683], [10.474, 4.151, 5.465], [6.244, 3.152, 6.062], [1.408, 8.662, 7.815], [2.59, 8.597, 5.575], [10.284, 9.016, 5.853], [8.441, 7.936, 7.352], [7.396, 3.985, 11.297], [9.816, 1.326, 10.124], [6.064, 0.06, 6.296], [7.864, 3.404, 5.876], [1.165, 8.214, 6.282], [2.559, 4.74, 5.128], [1.379, 4.453, 7.631], [7.453, 1.18, 9.05], [2.226, 0.574, 11.382], [1.242, 4.994, 6.08], [0.971, 6.608, 6.111], [2.504, 6.68, 9.175], [9.627, 1.819, 11.663], [8.797, 0.336, 9.364], [5.679, 10.226, 10.344], [7.212, 4.113, 9.693], [9.262, 3.897, 6.54], [3.867, 6.323, 8.369], [3.036, 9.123, 9.944], [5.434, 0.229, 7.796], [4.122, 8.143, 5.981], [0.583, 8.33, 10.206], [6.134, 4.733, 8.669], [9.126, 5.378, 7.182], [7.634, 10.082, 6.139], [3.843, 5.244, 7.175], [3.812, 2.266, 21.573], [5.54, 7.66, 25.055], [5.539, 10.384, 24.862], [0.481, 2.322, 21.484], [9.039, 7.66, 25.054], [7.291, 5.174, 26.816], [0.303, 7.508, 21.582], [7.244, 3.767, 22.958], [9.042, 10.383, 24.862], [0.289, 2.733, 26.866], [9.039, 3.881, 26.443], [9.064, 4.782, 22.729], [7.152, 2.295, 21.52], [3.788, 5.174, 26.817], [9.038, 2.409, 25.054], [3.799, 7.549, 21.566], [3.789, 7.982, 26.869], [7.289, 2.732, 26.872], [9.02, 10.045, 22.757], [0.201, 1.022, 23.059], [0.319, 6.286, 23.204], [9.041, 9.13, 26.445], [0.29, 7.982, 26.868], [0.29, 10.425, 26.819], [5.524, 6.227, 21.235], [2.074, 4.897, 22.707], [5.567, 8.681, 21.218], [2.58, 8.727, 16.249], [7.286, 8.974, 23.045], [3.801, 9.0, 23.005], [0.287, 8.986, 23.018], [0.288, 5.175, 26.817], [2.04, 3.88, 26.443], [7.283, 7.498, 21.596], [3.787, 6.298, 23.188], [7.314, 1.036, 23.174], [7.289, 10.423, 26.819], [3.794, 1.03, 23.217], [5.503, 3.468, 21.137], [9.041, 5.134, 24.859], [3.796, 3.744, 22.995], [2.04, 10.383, 24.862], [5.54, 5.134, 24.86], [5.54, 2.409, 25.056], [9.036, 8.612, 21.262], [5.54, 3.881, 26.443], [7.289, 6.545, 25.343], [10.16, 1.441, 19.638], [7.279, 6.276, 23.203], [2.05, 6.239, 21.215], [2.04, 2.408, 25.054], [5.853, 0.336, 17.049], [3.79, 2.733, 26.869], [3.789, 1.294, 25.345], [5.529, 4.877, 22.71], [7.29, 7.982, 26.87], [2.039, 5.134, 24.86], [2.04, 9.13, 26.444], [9.072, 3.206, 21.363], [2.045, 8.69, 21.235], [0.289, 6.544, 25.342], [5.54, 9.13, 26.445], [0.288, 1.294, 25.344], [2.039, 7.66, 25.052], [3.789, 10.424, 26.82], [2.126, 0.98, 21.252], [2.109, 3.478, 21.126], [2.052, 10.106, 22.719], [5.485, 0.979, 21.265], [7.289, 1.294, 25.345], [3.789, 6.545, 25.342], [5.545, 10.108, 22.729], [9.425, 2.532, 15.227], [10.277, 8.614, 12.926], [0.379, 3.771, 22.965], [7.322, 9.043, 17.06], [3.78, 7.436, 19.107], [8.924, 1.321, 19.886], [2.015, 5.469, 14.736], [10.293, 9.462, 17.47], [0.027, 2.887, 15.162], [5.77, 7.289, 13.984], [7.343, 7.187, 19.215], [0.948, 5.912, 14.829], [3.838, 2.142, 19.109], [6.058, 4.652, 15.381], [5.492, 7.836, 14.969], [10.385, 6.364, 14.933], [0.693, 5.73, 17.78], [6.59, 9.943, 17.048], [3.771, 6.524, 18.376], [3.72, 2.144, 17.982], [7.423, 6.187, 18.611], [6.043, 6.743, 13.0], [3.776, 5.623, 17.667], [5.263, 3.888, 15.014], [9.065, 6.132, 21.258], [8.318, 2.192, 15.287], [4.465, 3.132, 14.654], [8.603, 0.659, 21.018], [0.891, 4.593, 17.907], [7.486, 5.214, 18.013], [0.032, 8.742, 18.333], [1.091, 3.463, 18.036], [2.147, 9.576, 15.581], [0.276, 7.993, 19.19], [1.7, 10.423, 14.932], [7.94, 1.864, 19.34]]}, "structure_after_r2SCAN": {"cell_angstrom": [10.5, 10.5, 32.0], "elements": "O Si Si O O O Si O O O O Si O Si Si O Si Si O O O Si Si O O O O O O O O O Si O O O Si Si O O O Si O O O O Si O Si O Si O O O O Si O O Si Si O O Si Si O O Si O Si O O O Hf O O Hf O O Hf O O O Hf Hf Hf O O Hf O O Hf O O Hf O O O Hf O O O O O O Hf Hf O O O O O O O O O O O Hf Hf O O O O O O Hf Hf O O Hf O O Hf Hf Hf O O O O Hf O Hf Hf Hf C O O O O C O O O C O C O O O O O C C C C O O C O O O O C O C O C O O O", "tags": "110111100111101011111011101101111001010000000011000001100111110010010000122122112221122122111222111111122111211212221221112122122211222221111221111111111111111111111111111111111111", "positions_angstrom": [[1.563, 2.573, 9.536], [1.896, 8.202, 9.253], [0.545, 3.571, 8.729], [0.558, 2.482, 12.01], [10.301, 4.411, 9.905], [8.267, 2.691, 11.76], [4.812, 2.639, 11.391], [4.433, 6.752, 5.142], [5.133, 9.379, 5.638], [8.447, 9.672, 10.479], [4.855, 5.484, 9.378], [9.566, 5.627, 10.677], [9.262, 0.51, 12.592], [8.955, 9.348, 6.778], [5.522, 10.372, 11.949], [5.259, 4.156, 5.198], [0.634, 7.822, 11.758], [8.364, 9.748, 12.109], [2.064, 8.361, 12.27], [5.079, 2.152, 9.832], [8.342, 5.212, 11.67], [8.358, 6.497, 8.032], [2.856, 9.576, 11.508], [5.847, 3.832, 11.824], [3.232, 2.969, 11.525], [4.256, 7.725, 7.579], [8.956, 6.6, 9.531], [0.179, 6.288, 11.662], [6.817, 6.023, 7.956], [5.258, 1.409, 12.339], [8.844, 8.318, 12.775], [6.848, 9.82, 12.654], [5.87, 0.852, 9.221], [9.848, 2.943, 7.754], [9.446, 10.3, 7.992], [4.223, 9.532, 12.358], [4.066, 5.213, 5.576], [1.887, 2.145, 11.096], [5.896, 3.523, 7.608], [5.955, 1.586, 5.683], [10.474, 4.151, 5.465], [6.244, 3.152, 6.062], [1.408, 8.662, 7.815], [2.59, 8.597, 5.575], [10.284, 9.016, 5.853], [8.441, 7.936, 7.352], [7.384, 3.966, 11.295], [9.808, 1.316, 10.136], [6.064, 0.06, 6.296], [7.864, 3.404, 5.876], [1.165, 8.214, 6.282], [2.559, 4.74, 5.128], [1.379, 4.453, 7.631], [7.449, 1.166, 9.057], [2.198, 0.562, 11.389], [1.242, 4.994, 6.08], [0.971, 6.608, 6.111], [2.505, 6.684, 9.172], [9.619, 1.806, 11.679], [8.797, 0.326, 9.369], [5.673, 10.213, 10.344], [7.204, 4.097, 9.691], [9.262, 3.897, 6.54], [3.867, 6.323, 8.369], [3.024, 9.132, 9.947], [5.434, 0.229, 7.796], [4.122, 8.143, 5.981], [0.58, 8.324, 10.21], [6.134, 4.733, 8.669], [9.126, 5.378, 7.182], [7.634, 10.082, 6.139], [3.843, 5.244, 7.175], [3.777, 2.088, 21.344], [5.502, 7.46, 24.806], [5.5, 10.183, 24.613], [0.45, 2.144, 21.234], [9.001, 7.459, 24.805], [7.253, 4.973, 26.567], [0.265, 7.311, 21.357], [7.203, 3.57, 22.719], [9.004, 10.183, 24.613], [0.251, 2.532, 26.617], [9.001, 3.68, 26.194], [9.026, 4.582, 22.486], [7.116, 2.117, 21.28], [3.75, 4.974, 26.568], [8.999, 2.209, 24.805], [3.761, 7.374, 21.339], [3.75, 7.782, 26.62], [7.251, 2.532, 26.623], [8.986, 9.852, 22.507], [0.159, 0.818, 22.787], [0.279, 6.076, 22.948], [9.003, 8.929, 26.196], [0.252, 7.782, 26.619], [0.252, 10.224, 26.57], [5.485, 6.048, 20.983], [2.039, 4.704, 22.462], [5.529, 8.507, 20.966], [2.452, 8.278, 15.922], [7.256, 8.777, 22.785], [3.756, 8.812, 22.751], [0.247, 8.783, 22.779], [0.25, 4.974, 26.568], [2.002, 3.679, 26.194], [7.246, 7.315, 21.354], [3.752, 6.104, 22.936], [7.28, 0.835, 22.915], [7.251, 10.222, 26.57], [3.758, 0.829, 22.968], [5.467, 3.293, 20.896], [9.003, 4.933, 24.61], [3.759, 3.55, 22.764], [2.002, 10.182, 24.613], [5.502, 4.934, 24.611], [5.502, 2.209, 24.807], [9.014, 8.428, 20.99], [5.502, 3.68, 26.194], [7.251, 6.345, 25.094], [10.112, 1.265, 19.396], [7.238, 6.08, 22.944], [2.025, 6.056, 20.967], [2.002, 2.208, 24.805], [5.288, -0.308, 16.887], [3.751, 2.533, 26.62], [3.751, 1.093, 25.096], [5.493, 4.693, 22.466], [7.252, 7.781, 26.621], [2.0, 4.933, 24.611], [2.002, 8.929, 26.195], [9.035, 3.029, 21.113], [1.99, 8.516, 20.968], [0.25, 6.344, 25.093], [5.502, 8.93, 26.196], [0.25, 1.094, 25.094], [2.001, 7.46, 24.803], [3.751, 10.223, 26.571], [2.099, 0.808, 21.011], [2.077, 3.303, 20.867], [2.003, 9.923, 22.467], [5.448, 0.802, 21.02], [7.25, 1.094, 25.096], [3.751, 6.345, 25.093], [5.511, 9.926, 22.48], [8.238, 2.271, 15.573], [10.273, 8.567, 12.938], [0.351, 3.566, 22.718], [7.306, 9.028, 16.924], [3.74, 7.24, 18.856], [8.873, 1.135, 19.633], [0.961, 5.26, 14.356], [10.482, 9.317, 17.453], [-1.251, 2.843, 15.562], [5.61, 7.24, 13.838], [7.365, 6.884, 18.926], [-0.156, 5.556, 14.511], [3.949, 2.051, 18.81], [5.595, 4.574, 15.364], [5.454, 7.746, 14.869], [9.234, 5.862, 14.66], [0.311, 5.073, 17.326], [6.296, 9.612, 16.908], [3.627, 6.209, 18.312], [4.092, 2.247, 17.703], [7.669, 5.821, 18.529], [5.753, 6.736, 12.802], [3.527, 5.213, 17.737], [4.798, 3.837, 14.941], [9.018, 5.934, 21.008], [7.225, 1.704, 15.557], [4.0, 3.116, 14.505], [8.55, 0.471, 20.756], [0.77, 4.005, 17.447], [7.939, 4.787, 18.094], [0.101, 8.433, 18.183], [1.237, 2.947, 17.566], [2.37, 9.307, 15.338], [0.231, 7.513, 18.894], [2.293, 10.336, 14.75], [7.893, 1.666, 19.064]]}, "run_times": ["melt and quench of 2 cells with the learned potential PET-MAD, 64 runs (180 atoms): 2,877 to 6,051 s each on 4 vCPUs (AMD EPYC, Intel Xeon).", "r²SCAN relaxation, 117 runs (180 atoms): 285 to 1,718 s each on 16 vCPUs (AMD EPYC, Intel Xeon).", "HSE06 single point, 3 runs (180 atoms): 545 to 676 s each on 16 vCPUs (AMD EPYC).", "r²SCAN relaxation, 4 runs (180 atoms): 902 to 1,943 s each on 16 vCPUs (AMD EPYC, Intel Xeon)."]}